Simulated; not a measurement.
{"formula": "Cu4SnP10", "space_group": "R3m", "property": "Bader charges", "method": {"name": "r²SCAN, with Bader's analysis of the density", "program": "our DFT code", "known_error": "In our tests on over 100 crystals, our DFT code's and VASP's mean charges of an element differed by 0.01 e in the median, and by about 0.3 e at most, in perchlorates, where our DFT code's match a calculation with all the electrons."}, "notes": ["Sites are numbered by element in the order of the structure's list, and are given only where an element's atoms differ by 0.05 e or more.", "A Bader charge is not an oxidation state: in a salt it's usually smaller, and in an alloy it also counts how the atoms share the space.", "Our own script averages the atoms' charges, and gives any maximum of the density on a bond between two like atoms of a non-metal or metalloid to those atoms.", "The values leave out spin–orbit coupling."], "values": {"mean_charges_e": {"Cu": 0.24, "Sn": 0.7, "P": -0.17}, "charges_of_unlike_sites_e": {"Cu1": 0.28, "Cu2": 0.23, "P1": -0.1, "P2": -0.17, "P3": -0.1, "P4": -0.25}, "mean_basin_volumes_Å3": {"Cu": 15.2, "Sn": 23.5, "P": 18.7}}, "structure": {"cell": {"a": 7.276, "c": 17.762}, "sites": [["Cu", "3a", 0, 0, 0], ["Cu", "9b", 0.1632, 0.8368, 0.2067], ["Sn", "3a", 0, 0, 0.4279], ["P", "3a", 0, 0, 0.873], ["P", "9b", 0.1631, 0.8369, 0.832], ["P", "9b", 0.1646, 0.8354, 0.7092], ["P", "9b", 0.1713, 0.8287, 0.3326]], "relaxed_in": "r²SCAN", "starting_structure": "a calculated one from the Materials Project"}, "ground_state": {"method": "r²SCAN", "program": "our DFT code", "energy_above_hull_meV_per_atom": 0, "magnetic_order": "none"}, "notes_on_the_results": {"notes": ["The remaining notes are on the crystal's structure and ground state.", "At its size, the gap in r²SCAN is typically 20 to 40% too narrow, by our tests, and can be under half the real one."]}, "run_times": {"this_property": ["Our DFT code, r²SCAN single point with Bader charges (15 atoms, 5×5×5 k-mesh): 17 s on 4 vCPUs (AMD EPYC)."]}}